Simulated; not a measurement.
{"formula": "CaMgSi2O6", "space_group": "C2/c", "property": "band gap under pressure", "method": {"name": "r²SCAN, from cells of slightly less and more volume with the shape and atoms relaxed, at 0 K", "program": "dft", "known_error": "In our tests of r²SCAN on nine mostly stiff crystals without moments, the gap's dE/d ln V was on average 1.0 eV from the measured one and its dE/dP 7 meV per GPa, though a soft crystal's error per GPa can be many times that."}, "notes": ["The remaining notes are on the crystal's structure and ground state.", "The gap in r²SCAN is typically 20 to 30% too narrow, by our tests."], "structure": {"cell": {"a": 10.012, "b": 9.699, "c": 5.505, "beta": 110.84}, "sites": [["Ca", "4e", 0, 0.107, 0.25], ["Mg", "4e", 0, 0.7601, 0.25], ["Si", "8f", 0.1996, 0.417, 0.1987], ["O", "8f", 0.1143, 0.2751, 0.1114], ["O", "8f", 0.1272, 0.096, 0.6861], ["O", "8f", 0.1547, 0.4882, 0.4315]], "relaxed_in": "r²SCAN", "starting_structure": "a calculated one from the Materials Project"}, "values": {"gap_slope_with_pressure_meV_per_GPa": null, "gap_slope_with_log_volume_eV": null, "least_direct_gap_slope_with_log_volume_eV": null, "hydrostatic_bulk_modulus_GPa": null}, "ground_state": {"method": "r²SCAN", "program": "dft", "energy_above_hull_meV_per_atom": 80, "band_gap_eV": 5.37, "magnetic_order": "none"}, "notes_on_the_results": {"notes": ["Under pressure the structure rearranges, with atoms moving by up to 0.14 Å, so the numbers that follow may be far off, and don't count as results. With 2% less and more volume (steps of 0.02 in ln V), and the shape and atoms relaxed, the pressure changes by +1.56 and −1.50 GPa, which is a bulk modulus of 76.5 GPa. Each 1% of volume changes a by 0.76%, b by 0.12% and c by 0.37%, and the angles too. The r²SCAN gap changes by +87 meV when squeezed and by −127 meV when stretched. Those make no single slope, as the top of the valence bands moves to another k-point when squeezed. The squeezed side alone gives a dE/d ln V of −4.33 eV and the stretched side −6.36, and neither counts as a result. The least direct gap changes by +136 meV when squeezed and by −127 meV when stretched, so its dE/d ln V is −6.57 eV and its dE/dP is 85.9 meV per GPa.", "The remaining notes are on the crystal's structure and ground state.", "The crystal lies 80 meV per atom above another structure of this formula, a measured one (COD 1000007) in space group C2/c too but with its atoms arranged differently."]}, "run_times": {"this_property": ["r²SCAN relaxation in a fixed cell, 9 runs (20 atoms, 168 k-points): from 17 s (1 step) to 37 s (7 steps) on 16 vCPUs (AMD EPYC), summing to 3.6 min.", "r²SCAN single point with band energies, 3 runs (20 atoms): from 9 s to 11 s (both of those: 36 k-points, bands at 60 k-points) on 16 vCPUs (AMD EPYC), summing to 30 s.", "Together these used 66 vCPU-minutes."]}}